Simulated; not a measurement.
{"formula": "Na6MgS4", "space_group": "P6_3mc", "property": "point defect", "of": {"defect": "Ca on Na's site", "site": ["Na", "6c", 0.467, 0.533, 0.3301]}, "method": {"name": "HSE06 supercell at one k-point, with the atoms held where r²SCAN left them after a search in PBEsol, and corrected for its size", "program": "VASP 6.6.1, with our DFT code for the band gap and the permittivities, and pydefect 0.10.1 for the correction"}, "notes": ["Only the nearest neighbours are listed, so longer bonds may be left out.", "The remaining notes are on the crystal's structure and ground state.", "The gap in r²SCAN is typically 20 to 30% too narrow, by our tests."], "caution": "Some of these results are doubtful; see the notes after them.", "structure": {"cell": {"a": 9.001, "c": 6.933}, "sites": [["Na", "6c", 0.146, 0.854, 0], ["Na", "6c", 0.467, 0.533, 0.3301], ["Mg", "2b", "1/3", "2/3", 0.713], ["S", "2b", "1/3", "2/3", 0.0632], ["S", "6c", 0.1856, 0.8144, 0.6041]], "relaxed_in": "r²SCAN", "starting_structure": "a guess, made by putting other elements into another crystal's structure, and relaxing or resizing it with learned potentials"}, "values": {"host_band_gap_eV": 3.56, "stable_charges": [1, 0], "transition_levels": [{"charges": "+1/0", "above_valence_band_eV": 3.49, "below_conduction_band_eV": 0.07, "kind": "shallow donor"}]}, "ground_state": {"method": "r²SCAN", "program": "our DFT code", "energy_above_hull_meV_per_atom": 0, "magnetic_order": "none"}, "notes_on_the_results": {"notes": ["Charges from +1 to −1 were calculated, in a supercell of 66 atoms whose images lie 11.4 Å apart. There, at one mean-value k-point, away from Γ, VASP relaxed eleven defect structures with PBEsol, and then, with r²SCAN, the best at each charge that the defect held. A relaxation stops, often at its first step in the second functional, once it is predicted to gain under 4 meV more in the first or 8 meV in the second, and that gain is counted. One that runs out of steps may have up to 50 meV left. The size correction (after Kumagai and Oba) uses a static permittivity of 7.9. Of two sites it is on the one that is lowest at a charge of +1, by 0.15 eV in PBEsol. Its other charges were started only there, and on another site its levels may differ.", "VASP then ran HSE06 on two of the defect's structures and on the perfect cell, with the atoms held. Those are the states that were stable in r²SCAN or might become so, and the hybrid hasn't tested any other charge. The valence-band top is the perfect cell's highest level, moved by r²SCAN's step from its k-point to the true top, and the gap of 3.6 eV is HSE06's by our DFT code.", "As the Fermi level rises through the gap, the defect's charge goes from +1 to 0. (+1/0) is shallow: no deeper state of its electron was found, and a hydrogen-like model with a calculated band mass of 0.32 free-electron masses binds it by roughly 0.069 eV. No negative state was found to be stable in the gap.", "Counting from the valence-band top, the study from r²SCAN's energies, in the same gap, has (+1/0) shallow, about 0.069 eV from the conduction-band bottom by a hydrogen-like model.", "At a charge of +1, it has 6 S at 2.79 to 3.28 Å, 2 Mg at 3.16 to 3.48 Å and 2 Na at 3.30 Å, where Na had 5 S at 2.79 to 3.21 Å, 2 Mg at 3.22 to 3.37 Å and 2 Na at 3.24 Å.", "In HSE06 some of the charge is in a band at a charge of 0, so that state is left out.", "At a charge of −1 the extra electrons spread widely from each of the search's usual starting structures that settled in PBEsol, whose conduction band lies too low. So four distorted starting structures were relaxed again at a k-point where that band lies 0.65 eV higher. None gave a settled structure with those electrons localised in the gap. A DX centre isn't ruled out.", "These further numbers aren't settled. A state at a charge of 0 isn't counted, since some of the charge is in a band. If it is counted, then by HSE06's own states, at +1 and 0, (+1/0) lies 0.22 eV inside the conduction band. The energy of so spread an electron depends on the cell. At its one k-point, the perfect crystal's lowest empty level lies 0.60 eV above the conduction-band bottom, and the electron gains up to 0.09 eV by exchange with itself.", "A shallow level's depth isn't the hybrid's own, since the model takes its mass and permittivity from the study in r²SCAN. HSE06 often makes so wide a gap too narrow, by a few tenths of an eV or, in the widest, by over 2 eV, so levels may lie further from one edge or both than is given, and one just inside the true gap may be missed."], "on_the_method": {"known_error": "Twenty donors' levels were 0.13 eV from measured ones on average, but the eight deeper than 0.1 eV were 0.3 off and the worst 1.2."}}, "run_times": {"this_property": ["Our DFT code, r²SCAN single point (22 atoms, 36 k-points): 21 s on 4 vCPUs (Intel Xeon).", "Our DFT code, HSE06 single point (22 atoms, 12 k-points): 41 s on 16 vCPUs (Intel Xeon).", "Our DFT code, r²SCAN single point with band energies (22 atoms, 80 k-points, bands at 4 k-points): 26 s on 4 vCPUs (Intel Xeon).", "Our DFT code, r²SCAN DFPT Γ-point phonons, permittivity and Born charges with their ground state (22 atoms, 36 k-points, further k-points of its own for the field's response): 86 s on 16 vCPUs (Intel Xeon).", "pydefect, finite-size charge corrections, 11 runs: 2 to 3 s each on 4 vCPUs, summing to 25 s.", "Its runs, timed or not, include those on the perfect crystal, and the semilocal search for the defect's structures."]}}